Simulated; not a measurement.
{"material": "P4/mmm MnAl(101) on P-3m1 SrMg₂N₂(10-11)", "family": "metals on semiconductors and insulators", "design": {"substrate": "SrMg2N2", "film": "MnAl", "fit": 1}, "method": "One abrupt interface between two stoichiometric slabs in vacuum, at 0 K, with the film strained to the substrate. Indices are on the axes of each space group's standard setting. Each crystal was relaxed beforehand in r²SCAN+rVV10 in VASP. The learned potential PET-MAD ranked its faces and endings, and with D3 chose the arrangement, and but for magnetic metals and some other magnets set the film's thinning and inner displacements and each slab's far face, which DFT holds as they are. r²SCAN+rVV10 in our DFT code (PAW, 480 eV, dipole correction) relaxed up to 6 Å on each side of the interface, and the same atoms of each slab alone, for up to three pairs of endings. The values are those of the pair with the highest work of separation less the cost of its two cuts, which is the potential's less what the bare slabs gain in DFT. Band edges are those of the unstrained bulk crystals in HSE06, plus any spin–orbit shift from r²SCAN in VASP, lined up by the atoms' potentials in each slab's middle, and followed to the interface along any field there.", "check_against_measurements": {"summary": "The barriers were compared with published measurements on 249 pairs, whatever face was measured and with a pair's two barriers related by its measured gap, and were 0.45 eV off for electrons and 0.53 for holes (root mean square), with the largest misses on wide gaps. Their differences between two substrates under one metal beat predicting none, though for electrons only narrowly without the gaps of over 5 eV, but those between two metals on one substrate didn't: they were 0.44 eV off against 0.38, though 70% of those measured at 0.2 eV or more had the right sign. The works were compared with those of 62 pairs, mostly from liquid drops on ceramics or glass and then raised by 28% (the median by which the solid metals' calculated surface energies exceed their liquids' measured surface tensions), and were 0.76 J/m² too high on average, most of all on nitrides, SiC and diamond, and their differences were worse than predicting none (1.04 against 0.54 J/m²). The dipole is unchecked. Where two metals' barriers were calculated to differ by 0.65 eV or more, the measured difference was typically a third of that, so a ranking of metals is the calculation's, and may not hold in real contacts. The 25 electron barriers that were calculated at 0.6 eV or less, with 1.5 eV or more for holes, were 0.5 eV too low on average. About a fifth of the library was added after this comparison: most of its magnets, ordered alloys and semimetals, every crystal of over 24 atoms, and those with Pr, Nd or a noble gas. Eleven electron barriers with those metals, seven of them Cr's, were then 0.77 eV off, or 0.43 without Cr on BN, which was 2.2 eV too low. Three more were stopped unfinished.", "properties": {"electron barrier": {"bar": "missed, with an error in a change of substrate of 0.63 eV, against a bar of 0.40 and 1.31 for predicting no change", "least_change_taken_as_resolved": "0.65 eV"}, "hole barrier": {"bar": "missed, with an error in a change of substrate of 0.80 eV, against a bar of 0.40 and 1.71 for predicting no change", "least_change_taken_as_resolved": "0.8 eV"}}, "failed": {"a barrier's change between two metals on one substrate": "an error of 0.44 eV, against a bar of 0.40 and 0.38 for predicting no change", "work of separation": "an error in a change of 1.04 J/m², against a bar of 0.45 and 0.54 for predicting no change"}}, "known_limit": "Against measurements of liquid metals on crystals with a gap, this method's works of separation did worse than predicting no change. They are those of ideal, clean faces, and can be many times the measured ones, above all on diamond, SiC and nitrides.", "warnings": ["r²SCAN often makes a magnetic metal's moments too large, as it may MnAl's.", "Nothing tests how far the two crystals would react in time, or whether this interface could be grown. Other faces, endings or oxygen contents can give very different values."], "caution": "Some of these results are doubtful; see the notes after them.", "substrate": {"formula": "SrMg2N2", "space_group": "P-3m1", "lattice_lengths_A": [3.603, 3.603, 6.334], "face": "(10-11)", "cells_in_the_ending": 1, "outer_planes_before_relaxing": "Mg, SrN₂ at 0.8 Å, Mg at 1.7 Å, Mg at 2.8 Å", "on_the_relaxed_bare_face": "each element's outermost atom lies at a depth of 0.0 Å for Mg, 0.4 Å for Sr and 0.5 Å for N", "hse06_gap_eV": 2.95, "r2scan_rvv10_gap_without_spin_orbit_coupling_eV": 2.42, "spin_orbit_coupling_included": true, "bare_ionisation_energy_eV": 3.59, "bare_electron_affinity_eV": 0.64}, "film": {"formula": "MnAl", "space_group": "P4/mmm", "lattice_lengths_A": [2.79, 2.79, 3.52], "face": "(101)", "cells_in_the_ending": 1, "outer_planes_before_relaxing": "Mn₂Al₂, Mn₂Al₂ at 2.2 Å", "on_the_relaxed_bare_face": "each element's outermost atom lies at a depth of 0.0 Å for Al and 0.1 Å for Mn", "note": "The lattice lengths are the unstrained crystal's, and the bare levels the strained film's.", "bare_work_function_eV": 4.77}, "fit": "4 cells of MnAl(101) on 4 of SrMg₂N₂(10-11), with [10-1] along [01-1-1], in 101.7 Å² and 236 atoms; the film is strained by +2.6% and −1.1% in the plane and −0.8% along its normal", "values": {"electron_barrier_eV": 2.14, "hole_barrier_eV": 0.8, "work_of_separation_J_per_m2": 0.95, "shortest_distance_across_A": 1.9, "interface_dipole_eV": 1.98}, "standard_errors": {}, "definitions": {"electron_barrier_eV": "The substrate's conduction edge less the Fermi level.", "hole_barrier_eV": "The Fermi level less the substrate's valence edge.", "work_of_separation_J_per_m2": "The energy to part the interface into two relaxed slabs, with the film still strained.", "shortest_distance_across_A": "The shortest distance between an atom of the substrate and one of the film.", "interface_dipole_eV": "How far joining raises the film's levels against the substrate's, from where a common vacuum level puts them."}, "search": ["the learned potential PET-MAD, with D3's dispersion, relaxed 32 placings, and has a work of separation of 1.03 J/m² for this one", "SrMg₂N₂ ends, before relaxing and in one cell of its face, in Mg, SrN₂ at 0.8 Å, Mg at 1.7 Å, Mg at 2.8 Å", "MnAl ends, before relaxing and in one cell of its face, in Mn₂Al₂, Mn₂Al₂ at 2.2 Å", "MnAl's (101) is (111) on the fcc-like axes that are often used for it", "the potential has no spin, and was given Cr in place of Mn", "in the search, magnetic MnAl kept its bulk's structure throughout"], "other_endings": [], "bonding": "shortest distance across 1.90 Å (Mn–N, the film's atom first); contacts within 1.17 times their covalent radii and 0.7 Å of both atoms' shortest: Mn–N 2.0 per nm² at 1.90–1.91 Å, Mn–Mg 3.9 per nm² at 2.57–2.92 Å, Al–Mg 3.9 per nm² at 2.81–3.02 Å, Mn–Sr 3.9 per nm² at 3.29–3.30 Å, Al–Sr 5.9 per nm² at 3.48–3.61 Å", "magnetism": ["bulk MnAl is antiferromagnetic, with 3.1 µB on Mn, which came lowest from 6 collinear starts in VASP's r²SCAN before it was relaxed, by 30 meV for each magnetic atom; longer and non-collinear orders weren't tried, and the real crystal's may differ", "in our DFT code's spheres, which differ from VASP's, its magnetic atoms nearest the interface have 3.2 to 3.6 µB on Mn, against 3.7 µB on Mn at the bare face; inside the slab they have 3.1 to 3.2 µB on Mn", "MnAl's cells are counted as magnetic ones, and its slab's moments needn't cancel", "with spins started as in the bulk, the joined cell has 0.0 µB, and its parts 0.0"], "moments_of_the_structures_atoms_bohr_magnetons": [-0.0, -0.0, -0.0, 0.0, -0.0, -0.0, -0.0, 0.0, -0.0, -0.0, 0.0, -0.0, -0.0, -0.0, 0.0, -0.0, -0.0, -0.0, -0.0, 0.0, 0.0, -0.0, -0.0, 0.0, 0.0, -0.0, -0.0, 0.0, -0.0, -0.0, 0.0, 0.06, 0.0, -0.03, -0.0, -0.0, 0.0, -0.0, -0.0, 0.0, -0.0, 0.0, -0.0, 0.0, 0.0, -0.0, 0.0, 0.0, 0.0, 0.0, 0.0, 0.0, 0.0, 0.0, 0.0, 0.0, 0.0, 0.0, 0.0, -0.0, -0.0, 0.01, -0.0, -0.0, -0.0, -0.0, -0.01, -0.0, -0.04, 0.0, -0.0, 0.0, -0.0, 0.0, 0.0, 0.0, 0.0, -0.0, 0.0, 0.0, -0.0, 0.0, -0.0, 0.0, -0.0, 0.0, 0.0, 0.0, 0.0, -0.0, -0.0, 0.0, 0.0, -0.0, -0.0, 0.0, 0.0, -0.0, 0.0, 0.0, -0.0, -0.06, -0.0, 0.03, 0.0, 0.0, 0.0, -0.0, 0.0, -0.0, -0.0, -0.0, 0.0, -0.0, -0.0, 0.0, -0.0, -0.0, -0.0, -0.0, -0.0, -0.0, -0.0, -0.0, -0.0, -0.0, -0.0, -0.0, -0.0, 0.0, 0.0, -0.01, 0.0, 0.0, 0.0, 0.0, 0.01, 0.0, 0.04, -0.0, 3.65, 0.02, -3.65, -0.02, 3.17, -0.01, -3.17, 0.01, 3.15, 0.0, -3.15, 0.0, 3.17, -0.0, -3.19, 0.0, 3.12, 0.0, -3.1, 0.01, 3.5, -0.02, -3.58, 0.03, 3.65, 0.02, -3.64, -0.02, 3.16, -0.01, -3.16, 0.01, 3.14, 0.0, -3.16, 0.0, 3.16, -0.0, -3.22, 0.0, 3.14, 0.0, -3.16, 0.0, 3.17, -0.02, -3.4, 0.04, 3.65, 0.02, -3.65, -0.02, 3.17, -0.01, -3.17, 0.01, 3.15, -0.0, -3.15, -0.0, 3.19, -0.0, -3.17, 0.0, 3.09, -0.01, -3.12, -0.0, 3.57, -0.03, -3.51, 0.02, 3.64, 0.02, -3.65, -0.02, 3.16, -0.01, -3.16, 0.01, 3.16, -0.0, -3.14, -0.0, 3.22, -0.0, -3.16, 0.0, 3.16, -0.0, -3.14, -0.0, 3.4, -0.04, -3.19, 0.02], "structure": {"cell_A": [[-5.404, 7.061, 0.0], [-9.007, -7.061, 0.0], [0.0, 0.0, 44.8]], "symbols": "Mg N Sr N Mg Mg N Sr N Mg Mg N Sr N Mg Mg N Sr N Mg Mg N Sr N Mg Mg N Sr N Mg Mg N Sr N Mg Mg N Sr N Mg Mg N Sr N Mg Mg N Sr N Mg Mg N Sr N Mg Mg N Sr N Mg Mg N Sr N Mg Mg N Sr N Mg Mg N Sr N Mg Mg N Sr N Mg Mg N Sr N Mg Mg N Sr N Mg Mg N Sr N Mg Mg N Sr N Mg Mg N Sr N Mg Mg N Sr N Mg Mg N Sr N Mg Mg N Sr N Mg Mg N Sr N Mg Mg N Sr N Mg Mg N Sr N Mg Mg N Sr N Mg Mn Al Mn Al Mn Al Mn Al Mn Al Mn Al Mn Al Mn Al Mn Al Mn Al Mn Al Mn Al Mn Al Mn Al Mn Al Mn Al Mn Al Mn Al Mn Al Mn Al Mn Al Mn Al Mn Al Mn Al Mn Al Mn Al Mn Al Mn Al Mn Al Mn Al Mn Al Mn Al Mn Al Mn Al Mn Al Mn Al Mn Al Mn Al Mn Al Mn Al Mn Al Mn Al Mn Al Mn Al Mn Al Mn Al Mn Al Mn Al", "substrate_atoms": 140, "positions_from_the_learned_potential_A": [[-10.81, 2.78, 6.55], [-9.01, 3.72, 7.06], [-5.4, -1.14, 7.01], [-10.81, 0.82, 7.46], [-9.01, 1.74, 8.14], [-9.01, 4.22, 9.14], [-5.4, -1.89, 9.83], [-10.81, 0.13, 10.02], [-9.01, 2.23, 10.2], [-5.4, -3.88, 10.84], [-5.4, -1.47, 11.97], [-3.6, -0.51, 12.66], [-9.01, 1.55, 12.8], [-5.4, -3.46, 12.95], [-3.6, -2.5, 13.63], [-3.6, -0.09, 14.77], [-9.01, 0.87, 15.45], [-5.4, -4.14, 15.6], [-3.6, -2.08, 15.75], [-5.4, -1.12, 16.43], [-9.01, 1.29, 17.57], [-10.81, 2.25, 18.25], [-3.6, -2.76, 18.4], [-5.4, -0.7, 18.55], [-10.81, 0.26, 19.23], [-10.81, 2.67, 20.38], [-9.01, 3.62, 21.0], [-5.4, -1.34, 21.22], [-10.81, 0.68, 21.34], [-9.0, 1.59, 22.06], [-9.0, 4.08, 23.09], [-5.41, -2.03, 23.72], [-10.81, -0.06, 24.28], [-9.0, 2.14, 24.09], [-5.42, -3.95, 24.77], [-7.21, 2.78, 6.55], [-5.41, 3.72, 7.06], [-1.8, -1.14, 7.01], [-7.21, 0.82, 7.46], [-5.41, 1.74, 8.14], [-5.4, 4.22, 9.14], [-7.21, 5.17, 9.83], [-7.21, 0.13, 10.02], [-5.4, 2.23, 10.2], [-7.21, 3.18, 10.84], [-7.21, 5.59, 11.97], [-5.4, 6.55, 12.66], [-5.4, 1.55, 12.8], [-7.21, 3.6, 12.95], [-5.4, 4.56, 13.63], [-5.4, 6.97, 14.77], [-5.4, 0.87, 15.45], [-7.21, 2.92, 15.6], [-5.4, 4.98, 15.75], [-1.8, -1.12, 16.43], [-5.4, 1.29, 17.57], [-7.21, 2.25, 18.25], [-5.4, 4.3, 18.4], [-1.8, -0.7, 18.55], [-7.21, 0.26, 19.23], [-7.2, 2.67, 20.38], [-5.4, 3.62, 20.99], [-1.8, -1.34, 21.21], [-7.2, 0.68, 21.34], [-5.41, 1.6, 22.06], [-5.41, 4.07, 23.07], [-7.2, 5.04, 23.68], [-7.21, -0.11, 24.28], [-5.4, 2.16, 24.1], [-7.19, 3.06, 24.75], [-3.61, 2.78, 6.55], [-10.81, -3.34, 7.06], [-12.61, -1.14, 7.01], [-3.6, 0.82, 7.46], [-1.8, 1.74, 8.14], [-10.81, -2.84, 9.14], [-12.61, -1.89, 9.83], [-3.6, 0.13, 10.02], [-1.8, 2.23, 10.2], [-3.6, 3.18, 10.84], [-12.61, -1.47, 11.97], [-10.81, -0.51, 12.66], [-1.8, 1.55, 12.8], [-3.6, 3.6, 12.95], [-10.81, -2.5, 13.63], [-10.81, -0.09, 14.77], [-1.8, 0.87, 15.45], [-3.6, 2.92, 15.6], [-10.81, -2.08, 15.75], [-12.61, -1.12, 16.43], [-1.8, 1.29, 17.57], [-3.6, 2.25, 18.25], [-10.81, -2.76, 18.4], [-12.61, -0.7, 18.55], [-3.6, 0.26, 19.23], [-3.6, 2.67, 20.38], [-10.81, -3.44, 21.0], [-12.61, -1.34, 21.21], [-3.61, 0.68, 21.34], [-1.8, 1.59, 22.06], [-10.8, -2.98, 23.09], [-12.61, -2.03, 23.72], [-3.61, -0.06, 24.28], [-1.8, 2.14, 24.09], [-3.62, 3.11, 24.77], [-9.01, -4.28, 6.55], [-7.21, -3.34, 7.06], [-9.0, -1.14, 7.01], [-9.01, -6.25, 7.46], [-7.21, -5.32, 8.14], [-7.21, -2.84, 9.14], [-9.01, -1.89, 9.83], [-9.01, -6.93, 10.02], [-7.21, -4.83, 10.2], [-9.01, -3.88, 10.84], [-9.01, -1.47, 11.97], [-7.21, -0.51, 12.66], [-7.21, -5.51, 12.8], [-9.01, -3.46, 12.95], [-7.21, -2.5, 13.63], [-7.21, -0.09, 14.77], [-12.61, 0.87, 15.45], [-9.01, -4.14, 15.6], [-7.21, -2.08, 15.75], [-9.01, -1.12, 16.43], [-12.61, 1.29, 17.57], [-9.01, -4.81, 18.25], [-7.21, -2.76, 18.4], [-9.01, -0.7, 18.55], [-9.01, -6.8, 19.23], [-9.01, -4.39, 20.38], [-7.2, -3.44, 21.0], [-9.01, -1.34, 21.21], [-9.0, -6.38, 21.33], [-7.21, -5.46, 22.07], [-7.21, -2.98, 23.07], [-9.01, -2.02, 23.68], [-5.41, 6.94, 24.28], [-7.19, -4.9, 24.1], [-9.0, -4.0, 24.75], [-9.54, -6.21, 38.25], [-9.77, -3.56, 38.25], [-12.24, -2.68, 38.25], [-12.47, -0.03, 38.25], [-13.9, -0.51, 36.08], [-8.73, -4.92, 36.08], [-11.2, -4.04, 36.08], [-11.43, -1.39, 36.08], [-12.86, -1.87, 33.91], [-13.09, 0.78, 33.91], [-10.16, -5.4, 33.91], [-10.38, -2.75, 33.91], [-11.82, -3.23, 31.74], [-12.04, -0.59, 31.74], [-9.12, -6.76, 31.74], [-9.34, -4.12, 31.74], [-10.78, -4.6, 29.57], [-11.0, -1.95, 29.57], [-13.48, -1.06, 29.57], [-8.3, -5.48, 29.57], [-9.73, -5.96, 27.4], [-9.96, -3.31, 27.4], [-12.44, -2.43, 27.4], [-12.66, 0.22, 27.4], [-7.29, -4.44, 38.25], [-7.52, -1.79, 38.25], [-9.99, -0.91, 38.25], [-10.22, 1.74, 38.25], [-11.65, 1.26, 36.08], [-6.47, -3.16, 36.08], [-8.95, -2.27, 36.08], [-9.18, 0.37, 36.08], [-10.61, -0.11, 33.91], [-10.84, 2.54, 33.91], [-7.91, -3.64, 33.91], [-8.13, -0.99, 33.91], [-9.57, -1.47, 31.74], [-9.79, 1.18, 31.74], [-6.87, -5.0, 31.74], [-7.09, -2.35, 31.74], [-8.52, -2.83, 29.57], [-8.75, -0.18, 29.57], [-11.23, 0.7, 29.57], [-6.05, -3.71, 29.57], [-7.48, -4.19, 27.4], [-7.71, -1.54, 27.4], [-10.18, -0.66, 27.4], [-10.41, 1.99, 27.4], [-5.04, -2.68, 38.25], [-5.26, -0.03, 38.25], [-7.74, 0.85, 38.25], [-7.97, 3.5, 38.25], [-9.4, 3.02, 36.08], [-4.22, -1.39, 36.08], [-6.7, -0.51, 36.08], [-6.92, 2.14, 36.08], [-8.36, 1.66, 33.91], [-8.58, 4.31, 33.91], [-5.66, -1.87, 33.91], [-5.88, 0.78, 33.91], [-7.32, 0.3, 31.74], [-7.54, 2.95, 31.74], [-4.61, -3.23, 31.74], [-4.84, -0.59, 31.74], [-6.27, -1.06, 29.57], [-6.5, 1.58, 29.57], [-8.98, 2.47, 29.57], [-3.8, -1.95, 29.57], [-5.23, -2.43, 27.4], [-5.46, 0.22, 27.4], [-7.93, 1.1, 27.4], [-8.16, 3.75, 27.4], [-2.79, -0.91, 38.25], [-3.01, 1.74, 38.25], [-5.49, 2.62, 38.25], [-5.72, 5.27, 38.25], [-7.15, 4.79, 36.08], [-1.97, 0.37, 36.08], [-4.45, 1.26, 36.08], [-4.67, 3.9, 36.08], [-6.11, 3.42, 33.91], [-6.33, 6.07, 33.91], [-3.4, -0.11, 33.91], [-3.63, 2.54, 33.91], [-5.06, 2.06, 31.74], [-5.29, 4.71, 31.74], [-2.36, -1.47, 31.74], [-2.59, 1.18, 31.74], [-4.02, 0.7, 29.57], [-4.25, 3.35, 29.57], [-6.72, 4.23, 29.57], [-1.54, -0.18, 29.57], [-2.98, -0.66, 27.4], [-3.2, 1.99, 27.4], [-5.68, 2.87, 27.4], [-5.91, 5.52, 27.4]], "relaxed_positions_A": [[-10.81, 2.78, 6.55], [-9.01, 3.72, 7.06], [-5.4, -1.14, 7.01], [-10.81, 0.82, 7.46], [-9.01, 1.74, 8.14], [-9.01, 4.22, 9.14], [-5.4, -1.89, 9.83], [-10.81, 0.13, 10.02], [-9.01, 2.23, 10.2], [-5.4, -3.88, 10.84], [-5.4, -1.47, 11.97], [-3.6, -0.51, 12.66], [-9.01, 1.55, 12.8], [-5.4, -3.46, 12.95], [-3.6, -2.5, 13.63], [-3.6, -0.09, 14.77], [-9.01, 0.87, 15.45], [-5.4, -4.14, 15.6], [-3.6, -2.08, 15.75], [-5.4, -1.12, 16.43], [-9.01, 1.29, 17.57], [-10.81, 2.25, 18.25], [-3.6, -2.76, 18.4], [-5.4, -0.7, 18.55], [-10.81, 0.26, 19.23], [-10.82, 2.68, 20.37], [-9.0, 3.64, 20.93], [-5.41, -1.26, 21.19], [-10.82, 0.71, 21.37], [-9.01, 1.61, 22.02], [-9.03, 4.12, 22.93], [-5.37, -1.97, 23.7], [-10.65, -0.15, 24.32], [-9.02, 2.15, 23.98], [-5.26, -3.92, 24.66], [-7.21, 2.78, 6.55], [-5.41, 3.72, 7.06], [-1.8, -1.14, 7.01], [-7.21, 0.82, 7.46], [-5.41, 1.74, 8.14], [-5.4, 4.22, 9.14], [-7.21, 5.17, 9.83], [-7.21, 0.13, 10.02], [-5.4, 2.23, 10.2], [-7.21, 3.18, 10.84], [-7.21, 5.59, 11.97], [-5.4, 6.55, 12.66], [-5.4, 1.55, 12.8], [-7.21, 3.6, 12.95], [-5.4, 4.56, 13.63], [-5.4, 6.97, 14.77], [-5.4, 0.87, 15.45], [-7.21, 2.92, 15.6], [-5.4, 4.98, 15.75], [-1.8, -1.12, 16.43], [-5.4, 1.29, 17.57], [-7.21, 2.25, 18.25], [-5.4, 4.3, 18.4], [-1.8, -0.7, 18.55], [-7.21, 0.26, 19.23], [-7.17, 2.67, 20.39], [-5.39, 3.62, 21.09], [-1.78, -1.33, 21.19], [-7.15, 0.7, 21.4], [-5.36, 1.69, 22.17], [-5.41, 4.19, 23.16], [-7.25, 5.08, 23.64], [-7.14, -0.01, 24.23], [-5.42, 2.31, 24.42], [-7.39, 3.18, 24.65], [-3.61, 2.78, 6.55], [-10.81, -3.34, 7.06], [-12.61, -1.14, 7.01], [-3.6, 0.82, 7.46], [-1.8, 1.74, 8.14], [-10.81, -2.84, 9.14], [-12.61, -1.89, 9.83], [-3.6, 0.13, 10.02], [-1.8, 2.23, 10.2], [-3.6, 3.18, 10.84], [-12.61, -1.47, 11.97], [-10.81, -0.51, 12.66], [-1.8, 1.55, 12.8], [-3.6, 3.6, 12.95], [-10.81, -2.5, 13.63], [-10.81, -0.09, 14.77], [-1.8, 0.87, 15.45], [-3.6, 2.92, 15.6], [-10.81, -2.08, 15.75], [-12.61, -1.12, 16.43], [-1.8, 1.29, 17.57], [-3.6, 2.25, 18.25], [-10.81, -2.76, 18.4], [-12.61, -0.7, 18.55], [-3.6, 0.26, 19.23], [-3.62, 2.68, 20.37], [-10.8, -3.42, 20.93], [-12.61, -1.27, 21.19], [-3.62, 0.71, 21.37], [-1.8, 1.61, 22.01], [-10.83, -2.94, 22.93], [-12.57, -1.97, 23.7], [-3.45, -0.16, 24.32], [-1.81, 2.15, 23.98], [-3.45, 3.13, 24.66], [-9.01, -4.28, 6.55], [-7.21, -3.34, 7.06], [-9.0, -1.14, 7.01], [-9.01, -6.25, 7.46], [-7.21, -5.32, 8.14], [-7.21, -2.84, 9.14], [-9.01, -1.89, 9.83], [-9.01, -6.93, 10.02], [-7.21, -4.83, 10.2], [-9.01, -3.88, 10.84], [-9.01, -1.47, 11.97], [-7.21, -0.51, 12.66], [-7.21, -5.51, 12.8], [-9.01, -3.46, 12.95], [-7.21, -2.5, 13.63], [-7.21, -0.09, 14.77], [-12.61, 0.87, 15.45], [-9.01, -4.14, 15.6], [-7.21, -2.08, 15.75], [-9.01, -1.12, 16.43], [-12.61, 1.29, 17.57], [-9.01, -4.81, 18.25], [-7.21, -2.76, 18.4], [-9.01, -0.7, 18.55], [-9.01, -6.8, 19.23], [-8.97, -4.39, 20.39], [-7.19, -3.44, 21.09], [-8.99, -1.33, 21.19], [-8.96, -6.36, 21.4], [-7.16, -5.38, 22.16], [-7.21, -2.88, 23.15], [-9.05, -1.98, 23.64], [-5.34, 7.07, 24.23], [-7.23, -4.75, 24.42], [-9.19, -3.87, 24.65], [-9.21, -6.3, 38.18], [-9.44, -3.66, 38.18], [-11.91, -2.77, 38.18], [-12.14, -0.13, 38.18], [-13.57, -0.6, 36.02], [-8.4, -5.02, 36.02], [-10.87, -4.14, 36.02], [-11.1, -1.49, 36.02], [-12.53, -1.97, 33.85], [-12.76, 0.68, 33.85], [-9.83, -5.5, 33.85], [-10.05, -2.85, 33.85], [-11.55, -3.33, 31.66], [-11.74, -0.69, 31.7], [-8.79, -6.81, 31.66], [-9.05, -4.18, 31.64], [-10.54, -4.74, 29.51], [-10.72, -2.09, 29.51], [-13.14, -1.12, 29.51], [-7.98, -5.5, 29.37], [-9.44, -6.11, 27.35], [-9.62, -3.46, 27.4], [-12.13, -2.61, 27.24], [-12.32, 0.0, 27.37], [-6.96, -4.54, 38.18], [-7.19, -1.89, 38.18], [-9.66, -1.01, 38.18], [-9.89, 1.64, 38.18], [-11.32, 1.16, 36.02], [-6.14, -3.25, 36.02], [-8.62, -2.37, 36.02], [-8.85, 0.28, 36.02], [-10.28, -0.2, 33.85], [-10.5, 2.45, 33.85], [-7.58, -3.73, 33.85], [-7.8, -1.08, 33.85], [-9.27, -1.54, 31.7], [-9.48, 1.09, 31.7], [-6.57, -5.07, 31.62], [-6.79, -2.42, 31.65], [-8.24, -2.89, 29.49], [-8.41, -0.28, 29.52], [-10.89, 0.56, 29.55], [-5.82, -3.8, 29.36], [-7.15, -4.52, 26.3], [-7.39, -1.71, 27.34], [-9.85, -0.8, 27.46], [-10.07, 1.8, 27.3], [-4.71, -2.77, 38.18], [-4.93, -0.13, 38.18], [-7.41, 0.76, 38.18], [-7.64, 3.41, 38.18], [-9.07, 2.93, 36.02], [-3.89, -1.49, 36.02], [-6.37, -0.6, 36.02], [-6.59, 2.04, 36.02], [-8.03, 1.56, 33.85], [-8.25, 4.21, 33.85], [-5.33, -1.97, 33.85], [-5.55, 0.68, 33.85], [-6.99, 0.25, 31.66], [-7.24, 2.88, 31.64], [-4.35, -3.33, 31.66], [-4.53, -0.69, 31.7], [-5.93, -1.13, 29.51], [-6.18, 1.56, 29.37], [-8.74, 2.32, 29.51], [-3.52, -2.09, 29.5], [-4.93, -2.61, 27.24], [-5.12, 0.0, 27.37], [-7.64, 0.95, 27.35], [-7.82, 3.6, 27.39], [-2.46, -1.01, 38.18], [-2.68, 1.64, 38.18], [-5.16, 2.52, 38.18], [-5.38, 5.17, 38.18], [-6.82, 4.69, 36.02], [-1.64, 0.28, 36.02], [-4.12, 1.16, 36.02], [-4.34, 3.81, 36.02], [-5.78, 3.33, 33.85], [-6.0, 5.98, 33.85], [-3.07, -0.2, 33.85], [-3.3, 2.45, 33.85], [-4.77, 1.99, 31.62], [-4.99, 4.64, 31.65], [-2.07, -1.54, 31.69], [-2.27, 1.09, 31.7], [-3.69, 0.56, 29.55], [-4.02, 3.26, 29.36], [-6.44, 4.18, 29.49], [-1.21, -0.28, 29.52], [-2.65, -0.8, 27.45], [-2.87, 1.8, 27.3], [-5.35, 2.55, 26.31], [-5.59, 5.36, 27.33]], "largest_force_eV_per_A": 1.231}, "notes_on_the_results": {"warnings": ["The MnAl that is made as a ferromagnet has extra Mn (Fang et al., Sci. Rep. 8, 2525), which this crystal lacks.", "Relaxation hadn't settled in the joined cell (1.23 eV/Å)."]}, "run_times": ["structure search with the learned potential PET-MAD and D3 (236 atoms): 364 s on 16 vCPUs (AMD EPYC).", "r²SCAN+rVV10 potentials and edges of a bulk crystal in our DFT code (5 atoms): 6 s on 16 vCPUs (AMD EPYC).", "HSE06 band edges of a bulk crystal in our DFT code (5 atoms): 9 s on 16 vCPUs (Intel Xeon).", "r²SCAN+rVV10 relaxation of a slab in our DFT code, 5 runs (96 to 236 atoms): 120 to 5,076 s each on 16 vCPUs (AMD EPYC, Intel Xeon).", "r²SCAN+rVV10 single point of a slab in our DFT code (236 atoms): 880 s on 60 vCPUs (AMD EPYC).", "r²SCAN+rVV10 single point of a slab in our DFT code, 2 runs (96 to 140 atoms): 151 to 153 s each on 16 vCPUs (AMD EPYC)."]}